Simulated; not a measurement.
{"formula": "GdPd2Al3", "space_group": "P6/mmm", "property": "Mössbauer parameters", "of": {"nucleus": "155Gd"}, "method": {"name": "r²SCAN", "program": "dft", "known_error": "In our tests its isomer shifts missed 17 measured ones by 0.02 mm/s on average, of a range of 0.7."}, "notes": ["The parameters are for atoms at rest. Velocities are for the γ ray of 86.5 keV. The coupling is eQVzz, for the ground level's tabulated quadrupole moment Q of +1270 mb (Stone, IAEA, INDC(NDS)-0833, 2021).", "The isomer shift is against a source in SmPd₃, from the density at the nucleus by a straight line that is fitted to the measured shifts of 17 sites. Thirteen of those sites are in closely related silicides, and none is in an oxide. In our tests on three metals, Vzz was 0.4 to 1.6 times the measured one.", "Spin–orbit coupling is left out, which can move the gradients at and beside Gd. In our tests it moved some heavy elements' by next to nothing, and Bi's in Bi₂Se₃ by over half.", "The gradients are those of the magnetic state, whose order, uneven filling of the orbitals or slight distortion can give a site a gradient or an asymmetry that the structure's symmetry forbids.", "The remaining notes are on the crystal's structure and ground state.", "r²SCAN can choose the wrong magnetic order in a metal."], "caution": "The crystal's structure or ground state is in some doubt; see the notes after the results.", "values": {"sites": {"Gd": {"isomer_shift_mm_per_s": 0.49, "quadrupole_coupling_mm_per_s": 5.49, "Vzz_1e21_V_per_m2": 12.5, "asymmetry": 0.01, "Vzz_axis": "along c"}}}, "structure": {"cell": {"a": 5.386, "c": 4.212}, "sites": [["Gd", "1a", 0, 0, 0], ["Pd", "2c", "1/3", "2/3", 0], ["Al", "3g", 0.5, 0, 0.5]], "relaxed_in": "r²SCAN", "starting_structure": "a measured one from the Crystallography Open Database"}, "ground_state": {"method": "r²SCAN", "program": "dft", "energy_above_hull_meV_per_atom": 0, "magnetic_order": "antiferromagnetic", "kind_of_order_is_decided_in_this_method": false}, "notes_on_the_results": {"notes": ["No hyperfine field is given, since in our tests at Eu and Gd its contact part was 3 to 8 times the whole measured field.", "The remaining notes are on the crystal's structure and ground state.", "The magnetic order is undecided, since the lowest states are too close to rank with confidence."]}, "run_times": {"this_property": ["r²SCAN single point with electric field gradients, 2 runs (12 atoms, spin-polarised): 25 s (500 k-points) and 39 s (1,008 k-points) on 16 vCPUs (AMD EPYC)."]}}